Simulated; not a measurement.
{"film": "amorphous Ga–Zn oxide (Ga:Zn = 1:5)", "defect": "one added H", "method": "Plane-wave PAW DFT in VASP 6.6.1, with the potentials In_d, Ga_d_GW, Zn, O and H, at 450 eV, in a periodic amorphous cell of about 72 metal atoms, made self-consistent at the one k-point (¼, ¼, ¼). Each run begins with a rough one in PBEsol, which in a charged cell gives a BRMIX warning, as it starts from neutral atoms. Every run is a single point at a structure that r²SCAN relaxed in our DFT code, in a cell that a learned potential had quenched. A defect's structure is a minimum from a search about one site. It needn't be the lowest there, nor its charge the stable one. The cell has one defect for about 100 O, and a uniform background cancels any charge. Its O are matched to the perfect film's by the least movement, which also names any vacant site, and a distance from the defect is from the nearest of that site and its H. r²SCAN and LAK are meta-GGAs, and HSE06 is a screened hybrid. A quadrupole coupling, as NMR sees it, is C_Q = eQV_zz/h, where V_zz is the largest principal value in size of the electric field gradient at the nucleus, with the atoms at rest and no spin. η is that tensor's asymmetry, from 0 to 1, and near 1 the sign of C_Q means little. Q is 2.85783 for ²H, −25.58 for ¹⁷O, 772 for ¹¹⁵In, 107 for ⁷¹Ga and 122 for ⁶⁷Zn, in mb (Pyykkö, Mol. Phys. 116, 1328, 2018), the last good to 8%. The cores are frozen, so their polarisation is left out. The atoms described are any H, any hydroxyl's O, the nearest metal to any H on metal and, where electrons are trapped, the nearby metal or pair of metals whose spheres gain most s electrons in r²SCAN. Beside an H, those must also match the metals that hold the electrons in our DFT code. If that leaves no O or no metal, the most changed one is added, which is that within 4 Å whose 1s level the defect moves most, up or down. In, Ga and Zn count as bonded to O within 2.65, 2.35 and 2.5 Å, and to H within 2.45, 2.2 and 2.25, and H to O within 1.3.", "film's_making": "The film is modelled by 7 cubic, periodic and stoichiometric cells of 150 atoms, with no surface and no hydrogen of their own. A learned potential cooled each from a melt, at 30 K/ps from 1,900 to 700 K, at no pressure. Most compositions were cooled more slowly, but those like this one then tend to crystallise. 1 more of this film's cells was dropped for beginning to crystallise. r²SCAN relaxed the cells to zero pressure, though a cube keeps a shear stress of about 1 GPa, and aged them: it put a vacancy (neutral, and +2) or a proton at each O, or a hydride beside each metal atom, relaxed, undid that and relaxed again, and kept any form that was over 0.04 eV lower with no O–O or metal–metal bond. A wider search can still find lower ones. A sputtered or ALD film isn't made so, and its structure may differ.", "known_errors": "Against PySCF's r²SCAN with all electrons in 11 small molecules, the gradients at In, Ga and Zn were on average 10 to 12% too small with the usual potentials, and 2 to 4% with semicore ones, which free the next s and p shells. With either they were about 4% too small at O, and 3% too large at H. In four cells of amorphous InGaZnO₄, semicore potentials raised In's by 10%, Ga's by 9% and Zn's by 4%. No value here is corrected for that. In five defects' cells with the usual potentials, a cutoff of 600 eV or four k-points moved an element's in r²SCAN by under 1% on average. No larger cell was tried, and no second code has repeated a film.", "lab_check": "Against seven measured couplings of Zn, Ga and O in crystalline oxides and hydroxides, r²SCAN's median miss was 20%, which misses our bar of 15%, LAK's 20% and HSE06's 18%. r²SCAN's were 20 to 26% too small at three Ga, 43% at the one Zn, and up to 17% too large at three O. With semicore potentials, which we tried afterwards, its median miss was 18%. We found none at In or H, or in a film.", "series": "Quadrupole couplings: added H atoms in amorphous Ga–Zn oxide (Ga:Zn = 1:5)", "cell": {"name": "cell 4, site 96", "atoms_with_no_defect": "Ga12 Zn60 O78", "side_Å": 12.46, "film's_density_g/cm³": 5.27}, "charge": "−1", "hydrogen_is": "a hydroxyl", "atoms_within_4_Å_of_the_defect_or_described_below,_by_their_numbers_in_this_cell,_xyz_in_Å": "H 150: 0.00 0.00 0.00; O 116: -0.40 0.69 -0.58; O 123: 1.12 -1.14 1.39; Ga 5: -1.13 2.02 0.50; O 118: -1.49 -1.88 -0.38; Zn 14: -2.12 -0.23 -1.20; O 110: 1.18 -1.91 -1.65; Zn 15: 2.16 -0.16 -1.79; O 121: 2.73 0.97 -0.20; O 96: -2.06 1.19 1.88; Zn 61: 1.78 -2.46 0.20; Zn 63: 2.66 -0.06 1.59; O 144: 0.28 2.79 1.43; Zn 35: 1.83 2.69 0.15; Ga 2: -0.35 -3.01 -1.39; Zn 16: -1.84 -0.50 3.04; Zn 20: 0.64 1.73 3.20; O 126: -3.72 0.29 -0.23; O 79: -2.06 0.08 -3.14; Zn 43: 1.02 -1.66 3.26; O 97: -0.03 -0.07 3.81; O 147: -1.97 3.21 -0.68; Ga 8: -2.38 -2.89 0.87; O 142: 1.62 1.00 -3.34; Zn 64: -0.25 0.62 -3.86", "about_this_form": ["Its H is bonded as at charge +1, and metals nearby trap the two further electrons. Except in Ga-rich films with no In, such forms nearly always lie over their site's form at +1 in HSE06, even with the Fermi level at the conduction edge.", "The film doesn't go back once this defect is undone, so its changes include a lasting rearrangement."], "nuclei": [{"nucleus": "²H of atom 150", "is": "a hydroxyl's H", "neighbours_(and_how_many_O_each_metal_has)": "nearest O at 0.983 and 2.12 Å; its O has Ga at 1.86 Å (4 O), Zn at 2.05 Å (4 O)", "C_Q_MHz": {"r²SCAN": 0.245, "LAK": 0.244, "HSE06": 0.245}, "η": {"r²SCAN": 0.04, "LAK": 0.04, "HSE06": 0.04}}, {"nucleus": "¹⁷O of atom 116", "is": "a hydroxyl's O", "neighbours_(and_how_many_O_each_metal_has)": "Ga at 1.86 Å (4 O), Zn at 2.05 Å (4 O); H at 0.983 Å", "from_the_defect_Å": 0.98, "in_the_perfect_film": "Ga at 1.84 Å (4 O), Ga at 1.85 Å (4 O), Zn at 2.08 Å (4 O)", "moved_from_there_Å": 0.16, "in_the_perfect_film_in_r²SCAN": {"C_Q_MHz": -3.52, "η": 0.59}, "C_Q_MHz": {"r²SCAN": -5.77, "LAK": -5.98, "HSE06": -5.84}, "η": {"r²SCAN": 0.48, "LAK": 0.44, "HSE06": 0.49}}, {"nucleus": "⁷¹Ga of atom 2", "is": "a metal with a share of the trapped electrons", "neighbours": "O at 1.89, 1.90 and 2.06 Å; nearest metal Zn at 2.42 Å", "from_the_defect_Å": 3.33, "in_the_perfect_film": "O at 1.83, 1.84, 1.85 and 1.87 Å; nearest metal Zn at 2.66 Å", "moved_from_there_Å": 2.47, "s_electrons_gained_in_r²SCAN": 0.14, "in_the_perfect_film_in_r²SCAN": {"C_Q_MHz": -15.5, "η": 0.37}, "C_Q_MHz": {"r²SCAN": 23.9, "LAK": 24.6, "HSE06": 25.5}, "η": {"r²SCAN": 0.72, "LAK": 0.79, "HSE06": 0.76}}], "other_atoms_within_4_Å": {"columns": "the atom (and its neighbours), its distance from the defect in Å, C_Q in MHz in the perfect film in r²SCAN, the same here in r²SCAN, LAK and HSE06, and η here in r²SCAN", "rows": ["O 123 (Zn3, was GaZn3) 2.12 2.73 -2.01 -1.93 -2.01 0.91", "Ga 5 (4 O) 2.37 7.4 -5.6 -5.8 -6.1 0.83", "O 118 (Ga2Zn) 2.43 5.30 5.18 4.88 5.28 0.46", "Zn 14 (4 O) 2.45 24.2 18.7 19.2 19.2 0.37", "O 110 (GaZn2) 2.79 2.65 5.35 5.00 5.48 0.54", "Zn 15 (4 O) 2.80 5.8 8.7 9.0 9.2 0.40", "O 121 (Zn4) 2.90 1.77 2.59 2.49 2.69 0.70", "O 96 (Ga2Zn) 3.04 4.44 4.42 4.08 4.62 0.75", "Zn 61 (4 O) 3.04 27.0 20.4 20.6 20.9 0.33", "Zn 63 (4 O) 3.10 13.4 -21.4 -21.6 -22.5 0.61", "O 144 (GaZn3) 3.14 -0.91 -0.91 -0.89 -0.97 0.37", "Zn 35 (4 O) 3.26 19.9 20.5 20.9 20.7 0.26", "Zn 16 (4 O) 3.59 22.4 21.6 22.0 21.8 0.47", "Zn 20 (4 O) 3.69 8.0 8.6 8.8 8.9 0.72", "O 126 (GaZn2) 3.74 5.32 5.45 5.02 5.67 0.63", "O 79 (Zn4) 3.75 1.54 1.49 1.46 1.51 0.21", "Zn 43 (4 O) 3.79 -17.1 18.4 18.6 18.8 0.54", "O 97 (Zn4) 3.81 -2.57 2.43 2.46 2.43 0.94", "O 147 (GaZn3) 3.83 3.28 3.43 3.26 3.58 0.95", "Ga 8 (4 O) 3.84 18.2 20.5 20.4 21.2 0.67", "O 142 (Zn4) 3.84 -1.93 -1.89 -1.82 -1.92 0.43", "Zn 64 (4 O) 3.92 -15.9 -17.1 17.4 -17.9 0.99"]}, "run_times": ["r²SCAN ground state, with core levels and field gradients, in VASP, 2 runs (150 to 151 atoms): 282 to 489 s each on 16 vCPUs (AMD EPYC).", "LAK ground state, with core levels and field gradients, in VASP (151 atoms): 615 s on 16 vCPUs (AMD EPYC).", "HSE06 ground state, with core levels and field gradients, in VASP (151 atoms): 1,991 s on 16 vCPUs (Intel Xeon)."]}